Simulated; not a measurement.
{"formula": "VO(AsO4)", "space_group": "Pnma", "property": "lattice thermal conductivity", "of": {"temperature_K": 300}, "method": {"name": "harmonic phonons by finite displacements in r²SCAN", "program": "Our DFT code for the forces and phonopy 4.13 for the interpolation, with our own scripts for the force constants and sums", "known_error": "In our tests of r²SCAN, 11 of 136 crystals with a measured structure had an imaginary mode, and in 7 crystals whose lowest mode was at 20i to 73i cm⁻¹, VASP's lay within 9 cm⁻¹ of it."}, "notes": ["The remaining notes are on the crystal's structure and ground state.", "In our tests on thirteen oxides of pentavalent V, the gap in r²SCAN was from 13% narrower than the measured one to 30% wider, and more often wider."], "caution": "Some of these results are doubtful; see the notes after them.", "values": {"conductivity_W_per_m_K": null}, "structure": {"cell": {"a": 7.812, "b": 6.337, "c": 7.328}, "sites": [["V", "4c", 0.1714, 0.25, 0.2364], ["As", "4c", 0.3805, 0.25, 0.6184], ["O", "4c", 0.0632, 0.25, 0.0027], ["O", "4c", 0.2016, 0.25, 0.4871], ["O", "4c", 0.3627, 0.25, 0.1696], ["O", "8d", 0.1207, 0.5401, 0.2572]], "relaxed_in": "r²SCAN", "starting_structure": "a calculated one from the Materials Cloud three-dimensional crystals database, as copied in the data set Massive Atomic Diversity"}, "ground_state": {"method": "r²SCAN", "program": "our DFT code", "energy_above_hull_meV_per_atom": 0, "magnetic_order": "none"}, "notes_on_the_results": {"notes": ["No conductivity was calculated, since the Boltzmann equation needs every phonon to be real.", "There are imaginary modes at 4 of the 8 wavevectors that were calculated. The lowest calculated mode is 40i cm⁻¹ at Γ. It has 85% of its kinetic energy on O and 15% on As. O moves furthest. So the crystal would distort at 0 K, unless zero-point motion prevents it. Heat can make such a structure stable, which harmonic phonons can't show."]}, "run_times": {"this_property": ["Our DFT code, r²SCAN single point, 110 runs: from 14 s (28 atoms, 96 k-points) to 2.0 min (56 atoms, 48 k-points) on 16 vCPUs, summing to 1.7 h.", "Our DFT code, r²SCAN DFPT permittivity and Born charges with their ground state (28 atoms, 48 k-points, further k-points of its own for the field's response): 43 s on 16 vCPUs (AMD EPYC).", "phonopy, phonon spectrum and thermal properties from given force constants (28 atoms): 17 s on 4 vCPUs (Intel Xeon).", "phonopy, phonon density of states from given force constants (28 atoms): 3 s on 4 vCPUs (Intel Xeon).", "Together these used 28 vCPU-hours."]}}